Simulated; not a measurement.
{"formula": "Sr2Ni3Ge5", "space_group": "Ibam", "property": "plasma frequency and Fermi velocity", "method": {"name": "r²SCAN", "program": "The DFT code and BoltzTraP2 26.3.1", "known_error": "In our tests on 28 metals, its plasma frequencies missed the measured ones by 13% in the median and were mostly too high, most of all in the magnets Fe and FeSn, at 1.7 and 2.6 times the measured."}, "notes": ["BoltzTraP2 interpolated the bands from 1976 irreducible k-points. The sums over the Fermi surface are at 300 K, without spin–orbit coupling. The plasma frequency is Drude's, unscreened. All electrons are taken to have one mean free path λ, which isn't calculated. Correlations that make electrons heavier are left out."], "structure": {"cell": {"a": 10.037, "b": 11.94, "c": 5.952}, "sites": [["Sr", "8j", 0.2415, 0.3682, 0], ["Ni", "4a", 0, 0, 0.25], ["Ni", "8j", 0.1125, 0.6303, 0], ["Ge", "4b", 0.5, 0, 0.25], ["Ge", "8g", 0, 0.2429, 0.25], ["Ge", "8j", 0.1465, 0.1044, 0]], "relaxed_in": "r²SCAN", "starting_structure": "a calculated one from the Alexandria database"}, "values": {"plasma_frequency_eV": 3.51, "rms_fermi_velocity_1e5_m_per_s": 4.72, "resistivity_times_mean_free_path_1e-16_ohm_m2": 20.1, "lowest_plasma_frequency_eV": 3.24, "highest_plasma_frequency_eV": 3.67, "resistivity_times_mean_free_path_along_best_axis_1e-16_ohm_m2": 18.5, "resistivity_times_mean_free_path_along_worst_axis_1e-16_ohm_m2": 23.9}, "ground_state": {"method": "r²SCAN", "program": "dft", "energy_above_hull_meV_per_atom": 17, "magnetic_order": "none"}, "notes_on_the_results": {"notes": ["The plasma frequency is 3.67 eV along b, 3.62 along c and 3.24 along a, with a root mean square of 3.51. On their own k-mesh, these sums have 0.38 states per eV and atom at the Fermi level.", "The resistivity times λ is 18.5 × 10⁻¹⁶ Ω m² along b, 18.7 along c and 23.9 along a, with a harmonic mean of 20.1."]}, "run_times": {"this_property": ["r²SCAN single point with band energies, 11 runs (20 atoms, 144 k-points): from 14 s (bands at 51 k-points) to 2.0 min (bands at 659 k-points) on 16 vCPUs, summing to 13 min.", "BoltzTraP2, band interpolation and Boltzmann transport, 5 runs (20 atoms, 7 bands): from 2 s (51 irreducible k-points) to 21 s (1,976 irreducible k-points) on 4 vCPUs (Intel Xeon), summing to 35 s.", "Together these used 3.5 vCPU-hours."]}}